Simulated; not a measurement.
{"formula": "La2GeS5", "space_group": "P2_1/c", "property": "lattice thermal conductivity", "of": {"temperature_K": 300}, "method": {"name": "the phonons' Boltzmann equation with three-phonon, four-phonon and isotope scattering, and wave-like tunnelling between branches, on forces from r²SCAN", "program": "The DFT code, phono3py 4.13 and FourPhonon 1.3, with our own scripts for the force constants", "known_error": "In our test of r²SCAN near 300 K on 44 crystals that are bonded in three dimensions, it lay typically 13% above single crystals' measured values and 50% above polycrystals', and one in ten was off by a factor of 2."}, "notes": ["The conductivity is a mean over directions, for the perfect lattice as it is at 0 K, whether or not that survives to this temperature.", "The force constants were fitted to the forces in 70 randomly displaced supercells, with Born charges found by perturbation theory with r²SCAN.", "The strongest bonds set the cubic forces' share, which says little of a loosely held atom.", "The carriers' medians are weighted by the heat that each mode carries, and that of the free path needn't be the product of the other two. These medians follow whichever modes still carry the heat, so more scattering can raise them.", "Branches are counted from the lowest at each wavevector.", "The phonons' mesh has 147 wavevectors, and a listed mode's share of the heat is that of all its equivalent wavevectors together. The modes nearest Γ also stand for the longer waves that the mesh misses, so their shares, and those of the lowest frequencies, depend on the mesh.", "Tunnelling between branches is in the conductivity, and is left out of the shares of the heat and of the medians.", "An element's sites are numbered in the order in which the structure lists them.", "Wavevectors q are in the reciprocal axes of the conventional cell.", "The remaining notes are on the crystal's structure and ground state.", "The gap in r²SCAN is typically 20 to 30% too narrow, by our tests."], "caution": "The crystal's structure or ground state is in some doubt; see the notes after the results.", "structure": {"cell": {"a": 7.697, "b": 12.791, "c": 7.961, "beta": 101.33}, "sites": [["La", "4e", 0.1594, 0.1667, 0.1333], ["La", "4e", 0.2394, 0.5933, 0.0423], ["Ge", "4e", 0.338, 0.6166, 0.5921], ["S", "4e", 0.1297, 0.7054, 0.6966], ["S", "4e", 0.1365, 0.1206, 0.4979], ["S", "4e", 0.1713, 0.5272, 0.3823], ["S", "4e", 0.4198, 0.0068, 0.2827], ["S", "4e", 0.4641, 0.2319, 0.9511]], "relaxed_in": "r²SCAN", "starting_structure": "a measured one from the Crystallography Open Database"}, "values": {"conductivity_W_per_m_K": 1.6, "conductivity_by_axis_W_per_m_K": {"a": 1.5, "b": 1.7, "c": 1.7}, "principal_conductivities_W_per_m_K": [1.4, 1.7, 1.7], "isotopically_pure_conductivity_W_per_m_K": 1.6, "conductivity_in_100_nm_grains_W_per_m_K": 1.1, "conductivity_by_axis_within_one_100_nm_grain_W_per_m_K": {"a": 1.1, "b": 1.2, "c": 1.1}, "frequency_below_which_heat_is_carried_in_100_nm_grains_cm-1": {"50%": 42, "90%": 99}, "percent_of_heat_by_the_lowest_three_branches_in_100_nm_grains": 59, "lattice_thermal_diffusivity_mm2_per_s": 1.0, "isochoric_heat_capacity_MJ_per_m3_K": 1.58, "heat_carriers": {"median_free_path_nm": 37, "median_speed_km_per_s": 2.4, "median_lifetime_ps": 12, "percent_of_heat_capacity_that_carries_half_the_heat": 0.46}, "frequency_below_which_heat_is_carried_cm-1": {"50%": 35, "90%": 85}, "percent_of_heat_by_frequency_cm-1": {"0 to 20": 12, "20 to 40": 44, "40 to 60": 27, "60 to 80": 5, "80 to 100": 5, "100 to 120": 2, "over 120": 5}, "percent_of_heat_by_branch": {"1": 24, "2": 27, "3": 17, "4": 7, "5": 8, "6": 1, "7 to 96": 16}, "modes_that_carry_the_most_heat": [{"branch": 3, "at": "q = (0, 0, 1/7)", "equivalent_wavevectors": 2, "frequency_cm-1": 28, "speed_km_per_s": 4.5, "lifetime_ps": 35, "percent_of_heat": 5.4}, {"branch": 3, "at": "q = (1/7, 0, 0)", "equivalent_wavevectors": 2, "frequency_cm-1": 28, "speed_km_per_s": 4.2, "lifetime_ps": 27, "percent_of_heat": 3.9}, {"branch": 4, "at": "q = (0, 1/3, 0)", "equivalent_wavevectors": 2, "frequency_cm-1": 42, "speed_km_per_s": 4.5, "lifetime_ps": 12, "percent_of_heat": 3.1}, {"branch": 3, "at": "q = (1/7, 0, −1/7)", "equivalent_wavevectors": 2, "frequency_cm-1": 37, "speed_km_per_s": 4.5, "lifetime_ps": 19, "percent_of_heat": 3.0}, {"branch": 2, "at": "q = (1/7, 0, 0)", "equivalent_wavevectors": 2, "frequency_cm-1": 18, "speed_km_per_s": 2.7, "lifetime_ps": 52, "percent_of_heat": 3.0}, {"branch": 2, "at": "q = (0, 1/3, 0)", "equivalent_wavevectors": 2, "frequency_cm-1": 24, "speed_km_per_s": 2.6, "lifetime_ps": 33, "percent_of_heat": 3.0}, {"branch": 2, "at": "q = (0, 1/3, 1/7)", "equivalent_wavevectors": 4, "frequency_cm-1": 29, "speed_km_per_s": 2.6, "lifetime_ps": 22, "percent_of_heat": 2.9}, {"branch": 5, "at": "q = (0, 1/3, 1/7)", "equivalent_wavevectors": 4, "frequency_cm-1": 48, "speed_km_per_s": 4.2, "lifetime_ps": 8.2, "percent_of_heat": 2.7}], "heat_capacity_weighted_anharmonic_linewidth_percent_of_frequency": 2.1, "cubic_forces_at_classical_thermal_displacements_percent_of_harmonic": 18, "four_phonon_percent_of_heat_carrying_phonons_scattering": 6, "tunnelling_percent_of_conductivity": 12}, "ground_state": {"method": "r²SCAN", "program": "dft", "energy_above_hull_meV_per_atom": 0, "magnetic_order": "none"}, "notes_on_the_results": {"notes": ["The direction of the lowest principal value lies 22° from the normal to b and c.", "The conductivity would be 5% higher without four-phonon scattering, and unchanged in the relaxation-time approximation.", "Our own correction for the longest sound waves, which phono3py's mesh samples poorly, gives 18% of the conductivity.", "The grains' walls are taken to scatter every phonon. The conductivity in grains includes 0.20 W/(m K) of tunnelling, which was calculated again with the walls' scattering added to the modes' widths. The values by axis within one grain include tunnelling.", "Tunnelling isn't calculated again for the mean values without four-phonon scattering and with one isotope of each element, but is held at 0.20 W/(m K).", "By the fitted force constants, the lowest optical mode at Γ is 51 cm⁻¹, with 57% of its kinetic energy on La (31% on La2 and 26% on La1), 24% on S and 19% on Ge; and the lowest mode of the waves that double the cell, at q = (0, 1/2, 0), is 30 cm⁻¹, moving the atoms mostly along c, with 57% of its kinetic energy on La (29% on La1 and 27% on La2), 29% on S and 15% on Ge. Under 40 cm⁻¹ the fit can be off by tens of cm⁻¹, and can hide a weak instability. A mode can be low because its atoms are heavy, so these shares needn't show which atom is held most loosely.", "A separate calculation of its harmonic spectrum, by frozen waves, found no imaginary mode at its own wavevectors.", "The remaining notes are on the crystal's structure and ground state.", "Learned potentials relaxed some other structures of this formula and put them higher, and DFT didn't calculate them, so one may still be lower."]}, "run_times": {"this_property": ["Drawing of randomly displaced supercells: 3 s on 4 vCPUs (AMD EPYC).", "r²SCAN single point, 74 runs: from 20 s (96 atoms, 4 k-points) to 1.9 min (160 atoms, 2×2×2 k-mesh) on 16 vCPUs (AMD EPYC), summing to 50 min.", "r²SCAN DFPT permittivity and Born charges with their ground state (32 atoms, 24 k-points, further k-points of its own for the field's response): 66 s on 16 vCPUs (AMD EPYC).", "phono3py and FourPhonon, phonon Boltzmann transport with three-phonon scattering and randomly sampled four-phonon processes, after a fit of force constants to given forces (32 atoms, 147 three-phonon q-points): 11 min on 16 vCPUs (AMD EPYC).", "Together these used 17 vCPU-hours."]}}